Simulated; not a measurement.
{"formula": "CsLi2(NH2)3", "space_group": "Cmcm", "property": "lattice thermal conductivity", "of": {"temperature_K": 300}, "method": {"name": "harmonic phonons by finite displacements in r²SCAN+rVV10", "program": "Our DFT code for the forces and phonopy 4.13 for the interpolation, with our own scripts for the force constants and sums", "known_error": "In our tests of r²SCAN, 11 of 136 crystals with a measured structure had an imaginary mode, and in 7 crystals whose lowest mode was at 20i to 73i cm⁻¹, VASP's lay within 9 cm⁻¹ of it."}, "notes": ["Wavevectors q are in the reciprocal axes of the conventional cell. After ≡ comes the shortest equivalent one.", "The remaining notes are on the crystal's structure and ground state.", "The gap in r²SCAN+rVV10 is typically 20 to 30% too narrow, by our tests."], "caution": "Some of these results are doubtful; see the notes after them.", "structure": {"cell": {"a": 8.626, "b": 10.992, "c": 5.362}, "sites": [["Cs", "4c", 0, 0.2052, 0.25], ["Li", "8e", 0.3561, 0, 0], ["N", "4c", 0, 0.5966, 0.25], ["N", "8g", 0.2268, 0.9027, 0.25], ["H", "8g", 0.0913, 0.6559, 0.25], ["H", "8g", 0.1181, 0.9397, 0.25], ["H", "8g", 0.2026, 0.812, 0.25]], "relaxed_in": "r²SCAN+rVV10", "starting_structure": "a measured one from the Crystallography Open Database"}, "values": {"conductivity_W_per_m_K": null}, "ground_state": {"method": "r²SCAN+rVV10", "program": "our DFT code", "energy_above_hull_meV_per_atom": 0, "magnetic_order": "none"}, "notes_on_the_results": {"notes": ["No conductivity was calculated, since the Boltzmann equation needs every phonon to be real.", "There are imaginary modes at 6 of the 6 wavevectors that were calculated. The lowest calculated mode is 145i cm⁻¹ at the zone-boundary point q = (1, 0, 0) ≡ (0, 1, 0). It has 84% of its kinetic energy on H and 13% on Li, and moves the atoms mostly along c. H moves furthest. So the crystal would distort at 0 K, unless zero-point motion prevents it. Heat can make such a structure stable, which harmonic phonons can't show.", "The remaining notes are on the crystal's structure and ground state.", "Learned potentials relaxed some other structures of this formula and put them higher, and DFT didn't calculate them, so one may still be lower."]}, "run_times": {"this_property": ["Our DFT code, r²SCAN+rVV10 single point (24 atoms, 64 k-points): 13 s on 4 vCPUs (AMD EPYC).", "Our DFT code, r²SCAN+rVV10 single point, 97 runs: from 6 s (24 atoms, 64 k-points) to 16 s (48 atoms, 32 k-points) on 16 vCPUs (AMD EPYC), summing to 18 min.", "Our DFT code, r²SCAN DFPT permittivity and Born charges with their ground state (24 atoms, 75 k-points, further k-points of its own for the field's response): 15 s on 16 vCPUs (AMD EPYC).", "phonopy, phonon spectrum and thermal properties from given force constants (24 atoms): 6 s on 4 vCPUs (AMD EPYC).", "phonopy, phonon density of states from given force constants (24 atoms): 3 s on 4 vCPUs (AMD EPYC).", "Together these used 4.9 vCPU-hours."]}}